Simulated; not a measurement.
{"formula": "Ta5Ga3", "space_group": "I4/mcm", "property": "vacancy", "of": {"defect": "Ga vacancy", "site": ["Ga", "4a", 0, 0, 0.25], "charge": 0}, "method": {"name": "r²SCAN supercell, relaxed in a fixed cell", "program": "dft", "known_error": "In 25 pure metals the vacancy's energy was 0.3 eV from the measured one on average and up to 1.1 eV off; no alloy or metallic compound was checked, and of magnetic compounds only two oxides, whose O vacancies were 0.3 and 0.9 eV too high."}, "notes": ["It is in a supercell of 48 atoms that repeats every 10.2 Å.", "In the compound the chemical potential of Ga is at most its element's, and wherever it is lower, the vacancy costs less by as much.", "An element's sites are numbered in the order in which the structure lists them.", "The values leave out spin–orbit coupling."], "structure": {"cell": {"a": 10.207, "c": 5.095}, "sites": [["Ta", "4b", 0, 0.5, 0.25], ["Ta", "16k", 0.0756, 0.2215, 0], ["Ga", "4a", 0, 0, 0.25], ["Ga", "8h", 0.1654, 0.6654, 0]], "relaxed_in": "r²SCAN", "starting_structure": "a calculated one from the Materials Project"}, "values": {"formation_energy_with_its_atom_put_in_its_element_eV": 2.99, "the_same_with_no_atom_moved_eV": 3.3, "element_as": "α-Ga (space group Cmce)", "change_of_net_moment_muB": 0.0}, "ground_state": {"method": "r²SCAN", "program": "dft", "energy_above_hull_meV_per_atom": 14, "magnetic_order": "none"}, "notes_on_the_results": {"notes": ["Of the sites that DFT relaxed, the cheapest is Ga1.", "Relaxing moves the nearest atoms: 2 Ga by 0.05 Å inwards; 8 Ta by 0.08 Å inwards.", "A learned potential (PET-OMat) gave DFT its first guesses, and found no other low minimum by pushing the atoms around this vacancy. Also relaxed: Ga2, 0.70 eV higher (its largest move is Ta's 0.17 Å). That comparison is only on the relaxation's coarser k-points."]}, "run_times": {"this_property": ["The learned potential PET-OMat, relaxations of a supercell with a vacancy (47 atoms, 2 defect positions): 26 s on 16 vCPUs (AMD EPYC).", "r²SCAN relaxation in a fixed cell, 3 runs (3×3×3 k-mesh): from 26 s (47 atoms, 5 steps) to 81 s (47 atoms, 6 steps) on 16 vCPUs (Intel Xeon), summing to 2.3 min.", "r²SCAN single point, 7 runs: from 20 s (47 atoms, 3×3×3 k-mesh, spin-polarised) to 1.9 min (47 atoms, 200 k-points) on 16 vCPUs, summing to 8.5 min.", "r²SCAN single point, 2 runs: 25 s (16 atoms, 81 k-points) and 54 s (47 atoms, 3×3×3 k-mesh) on 4 vCPUs (Intel Xeon).", "Together these used 3.1 vCPU-hours.", "Its runs, timed or not, include those on the perfect crystal, but not any shared ones behind its element's energy."]}}